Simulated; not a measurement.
{"material": "amorphous Si₂₃As₁₇Te₆₀", "nominal_atomic_percent": {"As": 17.0, "Si": 23.0, "Te": 60.0}, "how_its_cells_were_made": "A learned potential (a NEP) cooled 6 melts of about 100 atoms (starting temperature 1200 K) at 0.7 K/ps, under 0.3 GPa, and another, PET-MAD, annealed them. VASP, in r²SCAN+rVV10 without spin, then relaxed each glass's atoms and volume at 0 K. The melts were cooled under a load, which was chosen to bring six trial glasses near their measured densities. So fast a quench leaves more disorder than a real glass has, and the composition may really crystallise or unmix.", "cell": "Number 2 of 6. One cell's values scatter about the glass's.", "atoms_in_the_cell": {"As": 18, "Si": 24, "Te": 62}, "structure": {"method": "A learned potential's quench, last relaxed in r²SCAN+rVV10 by our DFT code.", "cubic_cell_side_angstrom": 15.269, "positions_angstrom": {"As": [[4.91, 5.41, 13.95], [12.94, 1.0, 12.63], [6.46, 9.49, 11.48], [12.02, 2.77, 14.21], [3.67, 0.86, 13.65], [9.67, 6.22, 3.77], [8.7, 10.43, 12.05], [0.73, 7.07, 0.64], [11.79, 4.3, 12.32], [10.56, 6.2, 13.4], [10.31, 11.81, 8.09], [3.01, 4.78, 6.9], [11.98, 6.97, 0.06], [15.21, 7.4, 6.1], [2.58, 13.92, 13.97], [1.7, 13.5, 11.65], [14.05, 14.1, 0.13], [13.98, 0.53, 5.06]], "Si": [[6.89, 12.41, 9.27], [11.96, 12.61, 6.49], [0.74, 5.16, 6.09], [6.43, 7.83, 1.26], [3.78, 1.0, 0.75], [6.05, 13.63, 0.23], [8.1, 10.67, 14.37], [8.04, 13.56, 1.41], [1.33, 5.33, 2.19], [10.47, 0.27, 10.29], [9.05, 5.21, 5.9], [9.63, 3.24, 12.25], [0.66, 15.26, 14.48], [0.25, 11.84, 12.63], [1.23, 8.09, 4.22], [13.29, 8.59, 12.06], [2.4, 3.74, 0.83], [9.71, 2.44, 4.35], [14.12, 6.17, 14.72], [0.07, 1.52, 6.79], [4.97, 6.16, 11.66], [2.71, 15.27, 7.8], [4.68, 13.22, 9.25], [10.9, 8.24, 6.48]], "Te": [[6.76, 5.84, 2.61], [3.76, 7.21, 7.85], [6.07, 9.61, 3.2], [13.3, 12.83, 13.25], [12.11, 6.76, 4.94], [14.48, 3.8, 7.6], [11.58, 13.27, 9.97], [8.65, 4.54, 14.2], [4.34, 14.2, 2.0], [1.25, 8.4, 8.09], [7.15, 2.31, 4.29], [8.28, 13.44, 7.38], [6.73, 4.29, 6.22], [10.42, 0.11, 3.75], [5.62, 11.29, 14.65], [3.12, 6.54, 3.53], [2.29, 3.99, 9.32], [9.72, 12.46, 15.16], [5.28, 8.47, 5.71], [3.45, 10.68, 2.5], [14.78, 6.58, 12.32], [7.35, 7.04, 11.47], [3.64, 13.09, 6.94], [2.22, 10.33, 4.89], [14.74, 10.29, 10.81], [4.94, 4.09, 10.18], [1.24, 10.63, 14.62], [9.51, 10.03, 5.32], [8.71, 0.71, 1.5], [3.3, 7.89, 11.24], [10.56, 4.05, 2.59], [7.47, 12.47, 3.55], [14.33, 12.09, 7.18], [6.17, 0.2, 13.74], [11.92, 15.2, 6.57], [0.25, 1.5, 12.53], [15.12, 13.42, 4.89], [4.73, 3.15, 1.62], [15.2, 12.09, 1.35], [7.84, 12.86, 11.56], [12.38, 9.37, 14.31], [4.37, 0.43, 9.67], [15.1, 4.21, 3.9], [10.62, 3.3, 6.49], [14.13, 3.78, 0.13], [9.74, 0.72, 12.73], [6.75, 9.95, 8.88], [4.59, 7.9, 14.76], [8.55, 3.61, 10.03], [8.45, 0.94, 8.91], [12.47, 1.86, 10.17], [8.69, 8.59, 0.41], [11.58, 11.52, 4.24], [2.41, 4.6, 13.73], [9.03, 7.0, 7.66], [3.5, 11.73, 10.94], [14.76, 8.5, 2.43], [2.43, 1.59, 5.83], [0.4, 0.09, 8.81], [11.35, 8.03, 10.51], [1.3, 1.37, 1.38], [12.47, 9.26, 8.24]]}}, "density": {"method": "The volume that VASP's r²SCAN+rVV10 gave after the learned potential's quench.", "known_error": "It was about 4% under the measured density in 32 chalcogenide glasses and films.", "g_per_cm3": 4.63}, "thermal_conductivity": {"method": "Calculated by the harmonic theory of Allen and Feldman, in r²SCAN+rVV10 without spin, by our plane-wave PAW DFT code. That relaxed the cell's atoms again at its volume, to 0.003 eV/Å, and found its force constants by perturbation theory, at 300 eV and Γ. They were interpolated to 4×4×4 wavevectors. The long-ranged forces of the Born charges are left out in this cell, and the levels there are smeared by 0.05 eV. A mode's diffusivity sums its couplings to the others by the heat flux, and we gave that sum's delta function a Gaussian's standard deviation of 0.33 meV, which is four spacings of the lower half of the modes. The modes have Bose–Einstein statistics, and the structure is frozen at every temperature. Anharmonicity, the long free paths of sound waves, any electrons' heat and a film's interfaces are left out.", "known_error": "It usually reads low, and it failed its check on changes. For about 35 chalcogenide glasses and films at room temperature, it gave a median of about 0.75 of the measured value, and 0.6 to 1.15 for eight in ten. Most bulk selenides read about 0.7, as did Ge₂Sb₂Te₅, the best-measured film, while one laboratory's films and two Te-rich glasses mostly read high. It followed the changes among bulk Ge–Ga–Se glasses, but among like tellurides it did worse than assuming none. Other temperatures are unchecked, and many such glasses soften or crystallise below 600 K.", "at_300_k_w_per_m_k": 0.112, "along_x_y_and_z_at_300_k_w_per_m_k": [0.0957, 0.135, 0.105], "by_temperature_w_per_m_k": {"100 K": 0.104, "150 K": 0.108, "200 K": 0.11, "250 K": 0.111, "300 K": 0.112, "400 K": 0.113, "500 K": 0.113, "600 K": 0.113}, "notes_on_the_results": {"cautions": ["Its response to a field was very uneven, or off by over 10% by the program's estimate, so it was run again without the field."]}}, "run_times": ["r²SCAN+rVV10 relaxation, perturbation theory with a field and Allen–Feldman sums in our DFT code (104 atoms): 2,979 s on 16 vCPUs (AMD EPYC).", "r²SCAN+rVV10 relaxation, perturbation theory and Allen–Feldman sums in our DFT code (104 atoms): 2,643 s on 16 vCPUs (AMD EPYC)."]}